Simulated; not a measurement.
{"formula": "KYCu2O4", "space_group": "P4/mmm", "property": "magnetic ground state among collinear orders", "method": {"name": "r²SCAN+U (U = 3 eV on Cu)", "program": "dft", "known_error": "It can choose the wrong order, or give one to a crystal that really has none, and on three antiferromagnets of divalent Cu in our tests, r²SCAN with a U made the strongest coupling 1.3 to 1.9 times the measured one. Its competing phases and elements may have used any of our builds. Put on one zero, their energies agreed within 0.13 meV per atom in nine of ten, but about one magnetic run in fifty ended in another state."}, "notes": ["The moments are spins alone, and a site's is that within a sphere whose radius is about 0.4 of its atom's shortest bond.", "In our tests on ten oxides and oxychlorides of divalent Cu, the gap in r²SCAN with a U missed measured ones by 0.4 eV on average, and was from 1.0 too narrow to 0.4 too wide."], "caution": "Some of these results are doubtful; see the notes after them.", "values": {"magnetic_order": "antiferromagnetic", "kind_of_order_is_decided_in_this_method": true, "net_moment_μB_per_formula_unit": 0.0, "site_moments_μB": {"Cu": [0.55, -0.55]}, "list_of_orders": [{"order": "the ground state's order (spins opposed in all of the Cu–Cu pairs at 3.12 Å, all at 3.86 Å and all at 3.89 Å)", "energy_meV_per_magnetic_atom": -151}, {"order": "spins opposed in none of the Cu–Cu pairs at 3.12 Å, all at 3.86 Å and all at 3.89 Å", "energy_meV_per_magnetic_atom": -146}, {"order": "spins opposed in none of the Cu–Cu pairs at 3.12 Å, all at 3.86 Å and none at 3.89 Å", "energy_meV_per_magnetic_atom": -145}, {"order": "spins opposed in all of the Cu–Cu pairs at 3.12 Å, half at 3.86 Å and all at 3.89 Å", "energy_meV_per_magnetic_atom": -50}, {"order": "parallel spins (0.3 μB on Cu)", "energy_meV_per_magnetic_atom": 0}]}, "structure": {"cell": {"a": 3.857, "c": 7.016}, "sites": [["K", "1a", 0, 0, 0], ["Y", "1b", 0, 0, 0.5], ["Cu", "2h", 0.5, 0.5, 0.2775], ["O", "4i", 0, 0.5, 0.2979]], "relaxed_in": "r²SCAN+U (U = 3 eV on Cu)", "starting_structure": "a calculated one from the Materials Project"}, "ground_state": {"method": "r²SCAN+U", "program": "dft", "energy_above_hull_meV_per_atom": 12}, "notes_on_the_results": {"notes": ["By their coarse meshes of k-points, the list's energies can be several meV off.", "Spins are opposed in all of the Cu–Cu pairs at 3.12 Å and in all at 3.86 Å. The spins form alternating (112) layers, 2.2 Å apart. The pairs that O bridges at over 140° are Cu–O–Cu at 3.86 Å (171°), all opposed.", "This is the lowest state found from 14 collinear starts. The list's distances and energies, per Cu, are from rougher runs with fewer k-points, on the structure relaxed from parallel spins. With the full k-points, and relaxed only where that promised a gain, this state lies 154 meV per Cu below parallel spins. Relaxing this order promised next to no gain, so its structure is the one to which the parallel start relaxed. The list leaves out further states, from −50 up. In the list, the state at 0 is a metal.", "The electrons with a U may settle in several states, and this is the lowest that a search found in this cell."]}}